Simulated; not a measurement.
{"formula": "RbAl(SO4)2", "space_group": "P-3m1", "property": "spin–orbit splittings at the band edges", "method": {"name": "r²SCAN with spin–orbit coupling", "program": "dft", "known_error": "In our tests on 11 semiconductors with no atom heavier than tellurium, r²SCAN's split-off energies were typically 5% under the measured ones (in Carrier and Wei, arXiv:cond-mat/0403409), while its gaps are usually too narrow, and its spin splittings have had only one test against measurement (Sakano et al., arXiv:1205.3005)."}, "notes": ["The bands, and so the gap, were made self-consistent with spin–orbit coupling, with no atom moved.", "The crystal has an inversion, which with time reversal keeps every level twofold, so no band's spins are split.", "The remaining notes are on the crystal's structure and ground state.", "The gap in r²SCAN is typically 20 to 30% too narrow, by our tests."], "structure": {"cell": {"a": 4.993, "c": 7.994}, "sites": [["Rb", "1a", 0, 0, 0], ["Al", "1b", 0, 0, 0.5], ["S", "2d", "1/3", "2/3", 0.297], ["O", "2d", "1/3", "2/3", 0.1159], ["O", "6i", 0.1727, 0.8273, 0.359]], "relaxed_in": "r²SCAN", "starting_structure": "a calculated one from the Materials Cloud three-dimensional crystals database, as copied in the data set Massive Atomic Diversity"}, "values": {"r²SCAN_gap_without_the_coupling_eV": 6.49, "r²SCAN_gap_with_the_coupling_eV": 6.48, "valence_top_at": "A", "conduction_bottom_at": "Γ", "valence_spin_splitting_meV": 0, "valence_spin_splitting_coefficient_α_eV_Å": 0, "conduction_spin_splitting_meV": 0, "conduction_spin_splitting_coefficient_α_eV_Å": 0}, "ground_state": {"method": "r²SCAN", "program": "dft", "energy_above_hull_meV_per_atom": 35, "magnetic_order": "none"}, "notes_on_the_results": {"notes": ["Without the coupling, neither edge is a threefold level that lies clear of the other bands, so no split-off energy is given.", "The remaining notes are on the crystal's structure and ground state.", "The crystal lies 35 meV per atom above another structure of this formula, one from OQMD in space group P-3."]}, "run_times": {"this_property": ["r²SCAN+SOC single point with band energies (12 atoms, 75 k-points, with a search for the band edges over many further k-points): 10 s on 16 vCPUs (AMD EPYC)."]}}